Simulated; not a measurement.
{"formula": "RhBe", "space_group": "Pm-3m", "property": "optical response and colour of a metal", "method": {"name": "r²SCAN", "program": "dft", "known_error": "In our tests on 21 metals, its reflectance near 633 nm missed the measured one by 4 percentage points in the median, but by 19 to 28 in copper, TiN and AuAl₂, and in an earlier test by 38 in VN."}, "notes": ["The spectrum is that of independent particles, without local fields or spin–orbit coupling. The free electrons' damping isn't calculated, but taken as 0.1 eV. The transitions between bands are smeared by 0.1 eV, and their lifetimes, which would smooth peaks and dips, are left out.", "A reflectance is a flat surface's at normal incidence, and the colour is that of its mirror reflection in daylight. They and ε are means over polarisations. The film is free-standing and has that mean ε, and the sunlight is AM1.5G. The sphere is far smaller than the wavelength, and a value for a range is a mean over photon energy. The dip is the lowest clear local minimum from 390 to 750 nm, and its place is only rough.", "The lowest plasmon is taken as the first energy at which ε₁ rises through zero with an ε₂ under 2, or under 5 if that zero is sharp. The strongest peak of energy loss can lie far higher. Over 8 eV ε₁ often grazes zero, so the plasmon can be many eV wide, and another zero could have counted. Its energy hasn't been tested against measurement."], "values": {"unscreened_plasma_energy_of_free_electrons_eV": 8.81, "lowest_plasmon_eV": 23.21, "interband_onset_eV": null, "reflectance_percent": {"450 nm": 36, "550 nm": 59, "633 nm": 76, "650 nm": 78}, "permittivity_at_633_nm": {"ε1": -11, "ε2": 6.3}, "dip_in_reflectance": {"wavelength_nm": 460, "reflectance_percent": 36}, "interband_ε2": {"0.5 eV": 19, "0.75 eV": 21, "1 eV": 12, "1.25 eV": 7.4, "1.5 eV": 5.3, "2 eV": 5.4, "3 eV": 9.7, "5 eV": 6.9}, "plasmonic_quality_−ε1/ε2_at_633_nm": 1.7, "colour_CIELAB": {"L*": 82, "a*": 7, "b*": 24, "C*": 25}, "sunlight_absorbed_by_an_opaque_piece_percent": 25, "daylight_through_a_10_nm_film_percent": 49, "absorption_of_a_small_sphere_in_water_um2_per_um3": {"400 to 700 nm": 27, "700 to 1350 nm": 1.8}, "mean_interband_ε2_from_800_to_2500_nm": 13}, "structure": {"cell": {"a": 2.764}, "sites": [["Rh", "1a", 0, 0, 0], ["Be", "1b", 0.5, 0.5, 0.5]], "relaxed_in": "r²SCAN", "starting_structure": "a calculated one from the Materials Project"}, "ground_state": {"method": "r²SCAN", "program": "dft", "energy_above_hull_meV_per_atom": 0, "magnetic_order": "none"}, "notes_on_the_results": {"notes": ["The mean ε₁ first rises through zero at 2.64 eV, but with an ε₂ of 7.2 that is too damped to count as a plasmon. The lowest zero that is sharp, or has little loss, is the plasmon at 23.21 eV.", "Up to 8 eV, the mean ε₂ of the transitions between bands has local peaks of 25 at 0.6 eV, 12 at 3.4 eV and 5.1 at 7.2 eV. It is already over 1 at 0.3 eV, the lowest energy that is looked at, so no onset is given. A clear window, in which it stays under 1 just above the plasmon, is looked for only where the plasmon lies under 5 eV.", "Between 0.5 and 5 eV, a small sphere of it in water absorbs with its most prominent peak at 2.39 eV, where its cross-section for each volume is 41 μm² per μm³ and ε is −3.3 + 6.2i. By 5 eV that cross-section has risen further, to 72. The sphere's plasmon needs ε₁ near −3.5 and a small ε₂."]}, "run_times": {"this_property": ["r²SCAN single point with independent-particle optics (2 atoms, 2,916 k-points, 13 empty bands): 13 s on 4 vCPUs (AMD EPYC)."]}}